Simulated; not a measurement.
{"material": "In(101) on Ga₂O₃(0001) (corundum structure)", "family": "metal films on oxides and halides", "design": {"metal": "In(101)", "substrate": "alpha-Ga2O3(0001)"}, "interface": "In(101) on Ga₂O₃(0001) (corundum structure)", "metal_structure": "body-centred tetragonal", "model": "A clean film on a clean face, at 0 K. It is strained to a common cell with at least six of its atoms to a layer, and never to a smaller one or a multiple of that, even where the two lattices match, so it usually meets the face at many different sites. The work of adhesion is the work to part them, or twice the metal's surface energy if that is less. The contact angle follows from it by the Young–Dupré equation.", "method": "r²SCAN+rVV10 with PAW at 450 eV, in the DFT code. The learned potential PET-MAD searched for the face's reconstruction and the film's placing, and DFT relaxed the lowest that it found, with the ceramic's lower half held and the film's outer layers rigid. There is no dipole correction. Each material's crystal and surface energy, and an insulator's band edges, were calculated once beforehand, and aren't among this design's timed runs.", "check_against_measurements": {"summary": "The work of adhesion was compared with published wetting, mostly read at second hand (Harding 1970, Ogino 1973, Li 1992, Gladkikh 2015, and others). Nearly all is of liquid drops, whose works were divided by 0.78, the median ratio of the liquids' measured tensions to the calculated surface energies. On 46 pairs, changes were 0.73 J/m² off, against 0.84 for predicting none, but changes of substrate alone were no better than predicting none, and Fe, Co and Ni on silica came out about 1 J/m² too low. So the least change is supported only for a change of metal. A single contact angle, fitted to all pairs, does better, at 0.60. Pairs that reacted in the laboratory were left out, though some are allowed here, such as Ti on MgO. The angle was not scored, and the height and the barrier are unchecked. Three pairs that were found later, on Y₂O₃ and BaTiO₃, were missed by 0.4 to 0.6 J/m², and leave those figures nearly as they are. Only 16 of the listed crystals were compared, so the rest are unchecked, as are films of Sb, Bi and compounds.", "properties": {"work of adhesion": {"bar": "missed, with an error in a change of 0.73 J/m² where at most 0.45 was allowed, and 73% of signs right where 80% were needed", "least_change_taken_as_resolved": "0.8 J/m²"}}, "failed": {"a work of adhesion's change between two substrates": "an error in a change of 0.68 J/m², against a bar of 0.45 and 0.60 for predicting no change"}}, "caution": "Some of these results are doubtful; see the notes after them.", "work_of_adhesion_J_per_m2": 0.94, "work_to_part_J_per_m2": 0.94, "work_to_part_before_sides_relax_J_per_m2": 1.79, "work_to_part_by_PET_MAD_J_per_m2": 0.66, "given_back_as_sides_relax_J_per_m2": {"film": 0.21, "ceramic": 0.64}, "contact_angle_degrees": 34, "metal_surface_energy_J_per_m2": 0.52, "ceramic_surface_energy_mean_of_both_faces_J_per_m2": 1.48, "first_layer_above_highest_ceramic_atom_angstrom": 2.1, "first_layer_to_nearest_ceramic_atom": {"In–Ga": {"least_angstrom": 2.71, "mean_angstrom": 2.96, "film_atoms": 9, "film_atoms_near_the_least": 7, "near_means_within_angstrom": 0.35}, "In–O": {"least_angstrom": 2.3, "mean_angstrom": 2.9, "film_atoms": 9, "film_atoms_near_the_least": 3, "near_means_within_angstrom": 0.35}}, "in_the_top_angstrom_of_a_cell_of_the_bare_face": "2 Ga and 3 O", "area_angstrom2": 85.7, "film_principal_strains": [0.0273, -0.0239], "angle_as_laid_between_film_shortest_in_plane_bond_and_face_shortest_repeat_degrees": 0.0, "k_mesh": [3, 3, 1], "electron_barrier_with_HSE06_edges_eV": 1.47, "ceramic_HSE06_gap_on_its_mesh_eV": 4.76, "barrier_range_over_the_middle_atoms_eV": 0.34, "barrier_definition": "The bulk's HSE06 conduction edge, lined up on the electrostatic potential at the slab's middle atoms, less the slab's r²SCAN+rVV10 Fermi level. The range is the span of those atoms' line-ups. That span is between single sites of a thin, relaxed slab, and isn't the mean's error. In 173 test designs the innermost atoms alone moved the mean by at most about 0.25 eV.", "bulk_HSE06_and_r2SCAN_edges_seconds_on_16_CPUs": 32, "structure_relaxed_by_PET_MAD": {"cell_angstrom": [[9.949, 0.0, 0.0], [-4.974, 8.616, 0.0], [0.0, 0.0, 28.928]], "elements": ["Ga", "Ga", "Ga", "Ga", "O", "O", "O", "O", "O", "O", "O", "O", "O", "O", "O", "O", "Ga", "Ga", "Ga", "Ga", "Ga", "Ga", "Ga", "Ga", "O", "O", "O", "O", "O", "O", "O", "O", "O", "O", "O", "O", "Ga", "Ga", "Ga", "Ga", "Ga", "Ga", "Ga", "Ga", "O", "O", "O", "O", "O", "O", "O", "O", "O", "O", "O", "O", "Ga", "Ga", "Ga", "Ga", "Ga", "Ga", "Ga", "Ga", "O", "O", "O", "O", "O", "O", "O", "O", "O", "O", "O", "O", "Ga", "Ga", "Ga", "Ga", "In", "In", "In", "In", "In", "In", "In", "In", "In", "In", "In", "In", "In", "In", "In", "In", "In", "In", "In", "In", "In", "In", "In", "In", "In", "In", "In", "In", "In", "In", "In", "In", "In", "In", "In", "In"], "positions_angstrom": [[-0.002, 2.869, 5.5], [-2.49, 7.177, 5.5], [4.972, 2.869, 5.5], [2.485, 7.177, 5.5], [4.035, 1.371, 5.609], [1.548, 5.679, 5.609], [9.01, 1.371, 5.609], [6.523, 5.679, 5.609], [1.764, 2.808, 5.609], [-0.723, 7.116, 5.609], [6.739, 2.808, 5.609], [4.252, 7.116, 5.609], [1.656, 0.123, 5.609], [-0.831, 4.431, 5.609], [6.63, 0.123, 5.609], [4.143, 4.431, 5.609], [4.973, 8.614, 6.5], [7.46, 4.306, 6.5], [-0.002, 8.614, 6.5], [2.485, 4.306, 6.5], [2.486, 1.434, 6.855], [-0.002, 5.742, 6.855], [7.46, 1.434, 6.855], [4.973, 5.742, 6.855], [3.435, 0.001, 7.846], [0.948, 4.309, 7.846], [8.409, 0.001, 7.846], [5.922, 4.309, 7.846], [8.228, 2.973, 7.846], [5.741, 7.281, 7.846], [3.254, 2.973, 7.846], [0.767, 7.281, 7.846], [0.77, 1.33, 7.846], [-1.717, 5.638, 7.846], [5.744, 1.33, 7.846], [3.257, 5.638, 7.846], [-0.0, 2.872, 8.686], [-2.487, 7.18, 8.686], [4.974, 2.872, 8.686], [2.487, 7.18, 8.686], [-0.003, -0.019, 9.246], [-2.492, 4.327, 9.259], [4.976, -0.012, 9.243], [2.493, 4.319, 9.255], [1.532, 2.862, 10.1], [-0.964, 7.19, 10.11], [6.496, 2.872, 10.125], [4.045, 7.182, 10.185], [-0.777, 4.179, 10.119], [-3.259, 8.506, 10.13], [4.202, 4.195, 10.169], [1.74, 8.514, 10.1], [-0.754, 1.53, 10.148], [-3.284, 5.862, 10.136], [4.225, 1.552, 10.133], [1.733, 5.861, 10.102], [2.492, 1.447, 10.951], [0.0, 5.738, 11.074], [7.455, 1.44, 10.959], [4.98, 5.72, 11.143], [-0.008, 2.867, 11.461], [-2.489, 7.189, 11.44], [4.984, 2.869, 11.484], [2.498, 7.178, 11.439], [0.976, 1.484, 12.384], [-1.543, 5.839, 12.315], [5.897, 1.423, 12.394], [3.42, 5.839, 12.449], [3.224, 0.109, 12.371], [0.709, 4.358, 12.308], [8.174, 0.1, 12.421], [5.724, 4.344, 12.422], [3.288, 2.776, 12.406], [0.856, 7.028, 12.307], [8.24, 2.736, 12.393], [5.839, 7.067, 12.474], [4.97, 8.629, 12.881], [7.506, 4.38, 12.893], [0.002, 8.487, 12.921], [2.427, 4.365, 12.879], [4.943, 9.574, 15.698], [6.198, 6.724, 14.918], [3.487, 13.396, 15.478], [2.385, 10.117, 14.131], [3.11, 6.624, 15.028], [0.133, 12.148, 15.197], [7.61, 10.055, 14.143], [10.082, 7.772, 15.573], [6.43, 12.657, 15.516], [6.74, 9.104, 18.097], [8.338, 6.437, 18.026], [4.92, 11.92, 18.122], [3.084, 9.136, 18.082], [4.919, 6.318, 18.032], [1.753, 12.214, 17.982], [9.905, 9.593, 17.917], [11.536, 6.324, 18.058], [8.209, 12.159, 18.009], [6.609, 10.796, 20.729], [8.267, 7.924, 20.729], [4.951, 13.668, 20.729], [3.293, 10.796, 20.729], [4.951, 7.924, 20.729], [1.634, 13.668, 20.729], [9.925, 10.796, 20.729], [11.584, 7.924, 20.729], [8.267, 13.668, 20.729], [4.951, 9.652, 23.428], [6.609, 6.78, 23.428], [3.293, 12.524, 23.428], [1.634, 9.652, 23.428], [3.293, 6.78, 23.428], [-0.024, 12.524, 23.428], [8.267, 9.652, 23.428], [9.925, 6.78, 23.428], [6.609, 12.524, 23.428]]}, "structure_relaxed_by_DFT": {"cell_angstrom": [[9.949, 0.0, 0.0], [-4.974, 8.616, 0.0], [0.0, 0.0, 28.928]], "elements": ["Ga", "Ga", "Ga", "Ga", "O", "O", "O", "O", "O", "O", "O", "O", "O", "O", "O", "O", "Ga", "Ga", "Ga", "Ga", "Ga", "Ga", "Ga", "Ga", "O", "O", "O", "O", "O", "O", "O", "O", "O", "O", "O", "O", "Ga", "Ga", "Ga", "Ga", "Ga", "Ga", "Ga", "Ga", "O", "O", "O", "O", "O", "O", "O", "O", "O", "O", "O", "O", "Ga", "Ga", "Ga", "Ga", "Ga", "Ga", "Ga", "Ga", "O", "O", "O", "O", "O", "O", "O", "O", "O", "O", "O", "O", "Ga", "Ga", "Ga", "Ga", "In", "In", "In", "In", "In", "In", "In", "In", "In", "In", "In", "In", "In", "In", "In", "In", "In", "In", "In", "In", "In", "In", "In", "In", "In", "In", "In", "In", "In", "In", "In", "In", "In", "In", "In", "In"], "positions_angstrom": [[-0.002, 2.869, 5.5], [-2.49, 7.177, 5.5], [4.972, 2.869, 5.5], [2.485, 7.177, 5.5], [4.035, 1.371, 5.609], [1.548, 5.679, 5.609], [9.01, 1.371, 5.609], [6.523, 5.679, 5.609], [1.764, 2.808, 5.609], [-0.723, 7.116, 5.609], [6.739, 2.808, 5.609], [4.252, 7.116, 5.609], [1.656, 0.123, 5.609], [-0.831, 4.431, 5.609], [6.63, 0.123, 5.609], [4.143, 4.431, 5.609], [4.973, 8.614, 6.5], [7.46, 4.306, 6.5], [-0.002, 8.614, 6.5], [2.485, 4.306, 6.5], [2.486, 1.434, 6.855], [-0.002, 5.742, 6.855], [7.46, 1.434, 6.855], [4.973, 5.742, 6.855], [3.435, 0.001, 7.846], [0.948, 4.309, 7.846], [8.409, 0.001, 7.846], [5.922, 4.309, 7.846], [8.228, 2.973, 7.846], [5.741, 7.281, 7.846], [3.254, 2.973, 7.846], [0.767, 7.281, 7.846], [0.77, 1.33, 7.846], [-1.717, 5.638, 7.846], [5.744, 1.33, 7.846], [3.257, 5.638, 7.846], [0.0, 2.872, 8.686], [-2.487, 7.18, 8.686], [4.974, 2.872, 8.686], [2.487, 7.18, 8.686], [-0.001, -0.018, 9.265], [-2.492, 4.324, 9.278], [4.976, -0.011, 9.265], [2.494, 4.317, 9.275], [1.533, 2.857, 10.073], [-0.965, 7.18, 10.082], [6.497, 2.862, 10.093], [4.037, 7.173, 10.146], [-0.77, 4.177, 10.094], [-3.25, 8.504, 10.097], [4.21, 4.194, 10.136], [1.746, 8.515, 10.072], [-0.758, 1.536, 10.112], [-3.285, 5.866, 10.103], [4.218, 1.553, 10.107], [1.729, 5.865, 10.074], [2.486, 1.444, 10.96], [0.003, 5.734, 11.066], [7.459, 1.436, 10.959], [4.982, 5.721, 11.128], [-0.003, 2.86, 11.452], [-2.49, 7.186, 11.426], [4.986, 2.865, 11.465], [2.503, 7.181, 11.425], [0.987, 1.48, 12.331], [-1.55, 5.818, 12.276], [5.906, 1.416, 12.343], [3.414, 5.818, 12.396], [3.236, 0.1, 12.327], [0.727, 4.357, 12.272], [8.19, 0.096, 12.379], [5.736, 4.35, 12.358], [3.293, 2.77, 12.371], [0.849, 7.038, 12.262], [8.239, 2.734, 12.353], [5.82, 7.074, 12.416], [4.982, 8.648, 12.933], [7.499, 4.368, 12.917], [0.011, 8.488, 12.936], [2.433, 4.349, 12.913], [5.004, 9.672, 15.586], [6.108, 6.726, 14.888], [3.526, 13.641, 15.358], [2.38, 10.119, 14.123], [3.097, 6.501, 14.979], [0.164, 12.078, 15.27], [7.733, 10.034, 14.159], [10.147, 7.695, 15.517], [6.273, 12.575, 15.41], [6.767, 9.096, 17.997], [8.322, 6.422, 18.023], [4.925, 11.891, 18.074], [3.125, 9.093, 17.967], [4.92, 6.328, 17.957], [1.801, 12.218, 17.937], [9.943, 9.58, 17.843], [11.53, 6.302, 18.0], [8.228, 12.176, 17.924], [6.597, 10.812, 20.678], [8.255, 7.94, 20.678], [4.938, 13.684, 20.678], [3.28, 10.812, 20.678], [4.938, 7.94, 20.678], [1.622, 13.684, 20.678], [9.913, 10.812, 20.678], [11.571, 7.94, 20.678], [8.255, 13.684, 20.678], [4.938, 9.669, 23.378], [6.597, 6.797, 23.378], [3.28, 12.541, 23.378], [1.622, 9.669, 23.378], [3.28, 6.797, 23.378], [-0.036, 12.541, 23.378], [8.255, 9.669, 23.378], [9.913, 6.797, 23.378], [6.597, 12.541, 23.378]]}, "notes_on_the_results": {"warnings": ["The first layer's atoms have moved sideways against one another by 0.6 Å in rms, so that layer has turned or rearranged under the rest of the film, and the results are for that structure. In PET-MAD this placing takes 0.66 J/m² to part, against a median of 0.66 for all 16.", "The ceramic's top, from which the height is taken, is at its highest Ga, and 0.50 Å above the bare face's. Of the atoms in its outer 1 Å, 4 of 8 Ga have risen by 0.48 to 0.50 Å. The rest have kept their heights within 0.1 Å."]}, "run_times": ["search of a film's placings with PET-MAD (116 atoms): 135 s on 16 vCPUs (AMD EPYC).", "r²SCAN+rVV10 relaxation of a slab, 5 runs (36 to 116 atoms): 51 to 395 s each on 16 vCPUs (AMD EPYC, Intel Xeon).", "r²SCAN+rVV10 levels of a slab (116 atoms): 88 s on 16 vCPUs (AMD EPYC)."]}